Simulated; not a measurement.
{"material": "amorphous SiO₂/largely crystalline HfO₂ with an oxide layer of Ge, at 10.9×10¹⁴ cations/cm²", "family": "thinner and thicker dipole layers between amorphous silica and largely crystalline hafnia", "design": {"dopant": "Ge", "codopant": null, "share": 50, "cations": 12}, "added_cations_1e14_per_cm2": {"Ge": 10.88}, "method": "Learned potentials made this structure. NEP89 quenched the two films, and PET-MAD relaxed them, and then, with every mass set to 25 u, melted the middle of the stack at 5000 K, held it at 3200 K for 4.5 ps, cooled it to 1400 K in 9 ps and then to 100 K, and relaxed it. r²SCAN at 500 eV (PAW, Γ point, dipole correction) then relaxed it for up to 12 steps, towards 0.12 eV/Å. Atoms tagged 0 stayed where the potentials put them, and those tagged 2 moved as one body. The undoped stacks' and crystalline oxides' values were calculated beforehand in the DFT code, with the same PAW files. A threshold shift is the vacuum step of a blank, which is the same stack with a layer of HfO₂, less this stack's. The blank's layer has as many cations as this one. What HSE06 adds to the blank is taken from a blank with eight. No cell was tested for whether bonds still join the silica to the hafnia.", "check_against_measurements": "At this dose the method failed its check. With La, Al and Y, mean shifts from the blank were 0.37 V off, where predicting no shift gives 0.29, though the three came out in the measured order. From the stack with no layer, which wasn't the check's zero, they were 0.20 V off. The measured values were interpolated or scaled from other doses, and the other elements and quantities are unchecked at this one. No measured shift was compared for Ge.", "limits": "There is no silicon channel, gate metal or fixed charge, and the layer was put at the interface by hand. The potentials have no explicit long-range electrostatics. PET-MAD's energies favour large dipoles more than r²SCAN's do, so it probably exaggerates differences between layers. The slab's free faces can set its gap. The melt's height is fixed by an assumed volume for each oxide, which the added thickness mostly repeats.", "note": "This is one small glass. Its step scatters from glass to glass by 0.6 to 1.2 V, depending on the layer, so only the mean of many is a prediction. A state's shares are as the DFT code divides it among the atoms, and another division would give other shares.", "zero_of_the_shifts": "The blank only adds HfO₂ to HfO₂, which should shift nothing, yet its vacuum step lies 0.41 ± 0.05 V from that of the stack with no layer, for an unknown cause. So the zero of these shifts is unsure by about that much, and those from the blank were mostly more negative than the measured ones. This layer's mean shift is negative from the blank and positive from the stack with no layer, so the calculation doesn't show which way it moves a threshold.", "threshold_shift_of_all_cells_V": {"mean": -0.323, "standard_error": 0.074, "cells": 127, "mean_from_the_stack_with_no_layer": 0.088}, "r2SCAN": {"vacuum_step_hafnia_less_silica_eV": -2.122, "slab_gap_eV": 4.167, "highest_filled_state_shares": {"O": 0.96, "Si": 0.03, "Hf": 0.0, "Ge": 0.01}, "lowest_empty_state_shares": {"O": 0.5, "Si": 0.01, "Hf": 0.38, "Ge": 0.11}, "threshold_shift_V": 0.573, "largest_force_left_eV_per_angstrom": 0.11, "dopants": {"Ge": {"effective_coordination_number": 4.04, "oxygen_bond_angstrom": 1.759, "share_of_its_oxygens_on_Si": 0.34, "share_of_its_oxygens_on_Hf": 0.42}}, "Si_O_Si_bridges": 41, "oxygens_on_one_Si": 14, "O_O_bonds": 0}, "structure_from_the_learned_potentials": {"cell_angstrom": [10.5, 10.5, 31.0], "elements": "O Si O Si O O O Si O O Si Si O O Si Si O Si O Si O O O O O O Si O O Si Si O Si O O O O O O O O O Si O Si Si Si Si O O O O O O O O Si Si O O O O Si Si O O Si O O O O Si O O Hf O Hf O O O O O O O Hf Hf O Hf O O O O O O O O O O O Hf O Hf O O O Hf Hf O Hf O Hf O O O O Hf O O O O O Hf Hf Hf O Hf O Hf O O O O O Hf Hf O Hf Hf Hf O Hf O Hf O O O Ge O Ge Ge O Ge O O Ge O O Ge O Ge O O O O O Ge O O O Ge O O Ge Ge O Ge O O O O", "tags": "100110101110011100010110001110011100100000011001011110001000101100111110121121111111111222122111222222212111222122212121222111112221211222211122111111111111111111111111111111111111", "positions_angstrom": [[4.02, 2.34, 19.517], [8.084, 5.656, 6.866], [2.458, 1.23, 8.062], [10.271, 2.149, 14.151], [4.018, 6.147, 10.205], [4.621, 7.228, 5.771], [2.453, 3.29, 10.064], [8.967, 0.831, 7.45], [3.832, 7.406, 12.506], [5.639, 8.171, 10.814], [2.905, 3.601, 11.591], [7.81, 8.662, 7.068], [7.625, 8.585, 8.701], [8.543, 7.303, 10.715], [3.045, 6.468, 11.48], [6.534, 9.128, 9.829], [8.011, 5.58, 8.495], [2.859, 3.557, 6.033], [8.404, 7.239, 6.539], [6.049, 7.444, 15.066], [5.014, 1.647, 7.509], [7.008, 8.552, 15.775], [0.524, 3.199, 15.116], [6.356, 9.006, 6.436], [0.539, 3.223, 8.231], [4.599, 8.04, 8.235], [5.223, 2.045, 11.323], [8.948, 4.77, 10.921], [6.222, 7.33, 13.436], [5.016, 5.669, 6.185], [3.93, 6.607, 8.661], [7.518, 9.726, 10.989], [1.221, 7.4, 9.454], [2.559, 5.071, 12.122], [9.648, 1.973, 6.502], [4.716, 5.544, 7.763], [1.293, 0.856, 10.475], [10.43, 6.488, 9.219], [6.643, 5.344, 6.101], [5.637, 10.237, 9.024], [2.336, 6.854, 8.419], [2.965, 3.714, 7.645], [6.07, 1.26, 8.656], [10.145, 5.715, 13.022], [5.261, 8.142, 12.41], [10.417, 3.417, 6.712], [4.815, 8.59, 6.705], [8.725, 8.743, 11.464], [9.85, 0.458, 8.745], [10.005, 9.659, 11.166], [8.817, 8.391, 13.032], [9.758, 2.998, 12.838], [1.718, 7.219, 10.979], [3.967, 4.629, 5.438], [7.546, 1.38, 8.009], [0.984, 8.976, 9.31], [5.487, 0.579, 13.628], [3.644, 0.997, 6.92], [3.87, 9.921, 6.49], [9.304, 4.615, 6.481], [2.129, 2.487, 12.482], [1.226, 3.705, 5.73], [8.967, 6.003, 9.812], [9.142, 4.505, 12.548], [8.76, 9.914, 6.663], [3.258, 1.998, 5.674], [0.26, 10.278, 9.884], [5.255, 9.615, 13.068], [6.039, 2.213, 9.945], [6.464, 6.016, 15.68], [4.505, 0.089, 21.169], [2.073, 2.758, 8.597], [7.112, 5.049, 20.301], [3.218, 9.196, 23.74], [5.224, 3.99, 20.281], [8.471, 7.43, 21.929], [1.466, 8.081, 24.025], [10.193, 8.726, 20.425], [3.153, 4.688, 20.296], [3.731, 2.204, 16.72], [9.72, 9.476, 15.766], [1.45, 5.457, 21.92], [1.627, 2.104, 19.548], [6.731, 2.518, 20.05], [3.048, 1.562, 21.217], [1.171, 4.124, 20.335], [4.979, 7.949, 21.803], [10.217, 0.168, 25.128], [8.465, 4.266, 25.554], [4.964, 4.265, 25.562], [2.417, 9.705, 15.728], [8.468, 1.46, 25.503], [1.469, 9.52, 25.552], [5.015, 5.474, 21.658], [6.454, 10.428, 19.629], [1.484, 0.064, 21.378], [10.216, 9.196, 23.739], [8.465, 9.518, 25.554], [4.966, 6.708, 25.505], [3.218, 5.416, 25.13], [10.213, 1.418, 23.544], [3.218, 0.165, 25.131], [1.463, 6.71, 25.497], [8.682, 2.317, 21.818], [1.462, 1.461, 25.501], [9.864, 0.518, 21.714], [10.327, 6.744, 21.426], [9.968, 3.554, 18.878], [6.717, 0.166, 25.13], [3.219, 3.946, 23.739], [8.465, 2.83, 24.028], [9.111, 6.847, 15.286], [6.712, 3.947, 23.741], [3.218, 1.419, 23.548], [4.967, 9.517, 25.558], [8.477, 3.563, 20.208], [6.711, 6.67, 23.548], [6.663, 7.96, 19.777], [6.714, 9.197, 23.738], [9.668, 0.772, 19.714], [10.216, 6.668, 23.544], [8.465, 8.081, 24.028], [6.715, 5.415, 25.132], [10.161, 3.787, 16.791], [4.884, 2.57, 21.894], [8.24, 9.465, 19.307], [0.205, 5.664, 16.869], [4.931, 9.061, 19.815], [1.469, 4.268, 25.554], [3.218, 6.669, 23.547], [4.97, 1.46, 25.507], [1.516, 2.765, 21.908], [8.468, 6.707, 25.498], [3.165, 6.43, 21.454], [6.636, 6.74, 21.4], [10.217, 3.944, 23.739], [4.966, 8.079, 24.029], [1.468, 2.83, 24.027], [10.217, 5.416, 25.127], [0.943, 8.07, 14.026], [6.404, 1.028, 21.335], [1.5, 7.932, 21.927], [4.965, 2.829, 24.031], [6.715, 1.421, 23.547], [8.306, 4.027, 16.282], [7.764, 4.596, 13.441], [1.5, 9.057, 20.357], [0.047, 1.468, 17.154], [3.465, 8.56, 16.589], [9.92, 7.258, 13.799], [4.359, 9.233, 17.913], [2.419, 0.881, 11.823], [8.101, 10.209, 21.531], [0.565, 0.728, 13.959], [7.132, 4.528, 15.088], [2.65, 7.131, 17.233], [6.125, 0.8, 15.144], [1.548, 6.011, 17.867], [9.732, 4.84, 21.082], [4.891, 2.1, 15.431], [4.518, 7.861, 15.386], [4.027, 0.948, 11.095], [2.436, 9.912, 12.738], [0.995, 6.204, 19.531], [8.922, 1.639, 15.015], [3.652, 3.335, 18.054], [3.021, 8.113, 20.064], [4.522, 3.446, 11.707], [8.124, 0.147, 17.643], [8.626, 8.164, 16.322], [2.061, 4.213, 17.941], [4.077, 1.382, 14.013], [9.171, 0.534, 16.338], [1.496, 9.727, 14.214], [1.49, 9.911, 18.731], [0.642, 0.941, 18.727], [4.989, 4.406, 18.3], [6.213, 1.491, 12.488], [5.64, 3.617, 15.116], [8.799, 8.019, 18.03]]}, "structure_after_r2SCAN": {"cell_angstrom": [10.5, 10.5, 31.0], "elements": "O Si O Si O O O Si O O Si Si O O Si Si O Si O Si O O O O O O Si O O Si Si O Si O O O O O O O O O Si O Si Si Si Si O O O O O O O O Si Si O O O O Si Si O O Si O O O O Si O O Hf O Hf O O O O O O O Hf Hf O Hf O O O O O O O O O O O Hf O Hf O O O Hf Hf O Hf O Hf O O O O Hf O O O O O Hf Hf Hf O Hf O Hf O O O O O Hf Hf O Hf Hf Hf O Hf O Hf O O O Ge O Ge Ge O Ge O O Ge O O Ge O Ge O O O O O Ge O O O Ge O O Ge Ge O Ge O O O O", "tags": "100110101110011100010110001110011100100000011001011110001000101100111110121121111111111222122111222222212111222122212121222111112221211222211122111111111111111111111111111111111111", "positions_angstrom": [[3.926, 2.546, 19.393], [8.084, 5.656, 6.866], [2.458, 1.23, 8.062], [10.238, 2.182, 14.031], [4.02, 6.149, 10.206], [4.621, 7.228, 5.771], [2.456, 3.3, 10.061], [8.967, 0.831, 7.45], [3.826, 7.423, 12.494], [5.648, 8.173, 10.796], [2.904, 3.611, 11.588], [7.81, 8.662, 7.068], [7.625, 8.585, 8.701], [8.547, 7.326, 10.703], [3.043, 6.473, 11.475], [6.537, 9.133, 9.818], [8.011, 5.58, 8.495], [2.859, 3.557, 6.033], [8.404, 7.239, 6.539], [6.024, 7.485, 15.022], [5.014, 1.647, 7.509], [6.962, 8.612, 15.728], [0.48, 3.242, 14.993], [6.356, 9.006, 6.436], [0.539, 3.223, 8.231], [4.599, 8.04, 8.235], [5.224, 2.055, 11.309], [8.926, 4.795, 10.883], [6.222, 7.341, 13.402], [5.016, 5.669, 6.185], [3.93, 6.607, 8.661], [7.512, 9.752, 10.972], [1.221, 7.401, 9.45], [2.567, 5.078, 12.129], [9.648, 1.973, 6.502], [4.716, 5.544, 7.763], [1.292, 0.875, 10.448], [10.43, 6.488, 9.219], [6.643, 5.344, 6.101], [5.637, 10.237, 9.024], [2.336, 6.854, 8.419], [2.965, 3.714, 7.645], [6.07, 1.26, 8.656], [10.125, 5.732, 12.999], [5.257, 8.153, 12.383], [10.417, 3.417, 6.712], [4.815, 8.59, 6.705], [8.718, 8.771, 11.444], [9.85, 0.458, 8.745], [10.005, 9.678, 11.16], [8.794, 8.429, 13.014], [9.738, 3.03, 12.725], [1.715, 7.218, 10.976], [3.967, 4.629, 5.438], [7.546, 1.38, 8.009], [0.984, 8.976, 9.31], [5.477, 0.588, 13.608], [3.644, 0.997, 6.92], [3.87, 9.921, 6.49], [9.304, 4.615, 6.481], [2.127, 2.492, 12.47], [1.226, 3.705, 5.73], [8.96, 6.027, 9.793], [9.121, 4.534, 12.491], [8.76, 9.914, 6.663], [3.258, 1.998, 5.674], [0.264, 10.283, 9.874], [5.256, 9.625, 13.048], [6.038, 2.222, 9.936], [6.424, 6.056, 15.647], [4.402, 0.33, 21.022], [2.073, 2.758, 8.597], [6.999, 5.265, 20.186], [3.099, 9.45, 23.588], [5.112, 4.22, 20.144], [8.357, 7.656, 21.77], [1.346, 8.336, 23.873], [10.089, 8.925, 20.278], [3.041, 4.906, 20.179], [3.664, 2.326, 16.613], [9.688, 9.564, 15.713], [1.326, 5.682, 21.778], [1.534, 2.296, 19.417], [6.626, 2.746, 19.891], [2.944, 1.774, 21.083], [1.065, 4.326, 20.196], [4.885, 8.192, 21.658], [10.097, 0.423, 24.976], [8.346, 4.521, 25.402], [4.845, 4.52, 25.41], [2.364, 9.776, 15.633], [8.348, 1.715, 25.351], [1.349, 9.775, 25.4], [4.898, 5.714, 21.52], [6.384, 10.635, 19.523], [1.381, 0.269, 21.246], [10.096, 9.451, 23.587], [8.346, 9.773, 25.402], [4.846, 6.963, 25.352], [3.098, 5.67, 24.978], [10.094, 1.673, 23.391], [3.099, 0.42, 24.979], [1.344, 6.964, 25.345], [8.569, 2.568, 21.651], [1.343, 1.716, 25.348], [9.768, 0.763, 21.573], [10.208, 6.954, 21.268], [9.894, 3.733, 18.732], [6.597, 0.421, 24.978], [3.099, 4.201, 23.587], [8.345, 3.085, 23.876], [9.042, 6.912, 15.234], [6.593, 4.202, 23.589], [3.098, 1.674, 23.396], [4.847, 9.772, 25.405], [8.371, 3.792, 20.024], [6.591, 6.924, 23.396], [6.551, 8.161, 19.624], [6.594, 9.452, 23.586], [9.575, 0.965, 19.578], [10.096, 6.923, 23.392], [8.345, 8.336, 23.876], [6.595, 5.67, 24.98], [10.144, 3.897, 16.649], [4.779, 2.808, 21.748], [8.161, 9.623, 19.194], [0.206, 5.774, 16.66], [4.843, 9.285, 19.689], [1.35, 4.522, 25.402], [3.098, 6.924, 23.394], [4.85, 1.714, 25.354], [1.392, 2.978, 21.765], [8.348, 6.962, 25.346], [3.048, 6.647, 21.316], [6.529, 6.961, 21.253], [10.098, 4.199, 23.587], [4.847, 8.334, 23.877], [1.348, 3.085, 23.875], [10.098, 5.67, 24.975], [0.91, 8.085, 13.991], [6.316, 1.27, 21.183], [1.38, 8.151, 21.781], [4.846, 3.084, 23.879], [6.595, 1.676, 23.394], [8.271, 4.077, 16.195], [7.746, 4.631, 13.384], [1.395, 9.26, 20.223], [-0.042, 1.604, 17.024], [3.439, 8.67, 16.48], [9.886, 7.278, 13.757], [4.306, 9.416, 17.781], [2.424, 0.899, 11.783], [8.014, 10.444, 21.438], [0.518, 0.753, 13.875], [7.089, 4.582, 15.012], [2.665, 7.248, 17.179], [6.087, 0.844, 15.131], [1.486, 6.162, 17.72], [9.619, 5.058, 20.905], [4.854, 2.15, 15.356], [4.494, 7.919, 15.319], [4.031, 0.957, 11.068], [2.409, 9.921, 12.679], [0.888, 6.386, 19.363], [8.858, 1.692, 14.856], [3.575, 3.493, 17.908], [2.928, 8.329, 19.943], [4.52, 3.45, 11.709], [8.057, 0.271, 17.529], [8.591, 8.252, 16.252], [1.993, 4.363, 17.818], [4.055, 1.384, 13.963], [9.096, 0.634, 16.211], [1.44, 9.753, 14.129], [1.408, 10.102, 18.609], [0.556, 1.124, 18.603], [4.88, 4.605, 18.163], [6.209, 1.499, 12.474], [5.603, 3.661, 15.03], [8.745, 8.135, 17.966]]}, "run_times": ["melt and quench of 2 cells with the learned potential PET-MAD, 64 runs (180 atoms): 3,212 to 9,440 s each on 4 vCPUs (AMD EPYC, Intel Xeon).", "r²SCAN relaxation, 128 runs (180 atoms): 86 to 940 s each on 16 vCPUs (AMD EPYC, Intel Xeon).", "HSE06 single point, 4 runs (180 atoms): 495 to 1,134 s each on 16 vCPUs (AMD EPYC)."]}